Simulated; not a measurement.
{"formula": "Ta2Ru", "space_group": "I4/mmm", "property": "surface energy and work function", "of": {"face": "(1 0 1)", "termination": "half a plane of Ru, with Ta at 1.02 Å beneath it as cut"}, "method": {"name": "r²SCAN on a slab", "program": "dft", "known_error": "In our r²SCAN tests, work functions were 0.2 eV too low on average and up to 0.7 (37 faces of 16 crystals), and five elements' mean surface energies within 21% of measurement; compounds' are untested."}, "notes": ["The surface stress is rough: in our test on one face of a metal, it went from 0.8 to 1.9 N/m with the mesh and the thickness.", "The cut leaves half of one plane on each side, and a face that ends in a whole plane can have very different values.", "The cut breaks 30.6 Ta–Ru (2.75 to 3.29 Å), 24.5 Ta–Ta (2.82 to 3.18 Å) and 12.2 Ru–Ru (3.18 Å) bonds per nm², for the two new faces together.", "The slab is bare and stoichiometric. A learned potential (PET-OMat) chose its cut and starting positions, from which r²SCAN relaxed it. A reconstruction may have been missed, and no other thickness was tried.", "The values leave out spin–orbit coupling."], "caution": "Some of these results are doubtful; see the notes after them.", "values": {"surface_energy_J_per_m2": 3.0, "work_function_eV": 4.05, "tensile_surface_stress_averaged_over_directions_N_per_m": 3.1, "outer_atoms_move_out_from_slab_middle_A": {"Ru": -0.34}}, "structure": {"cell": {"a": 3.184, "c": 9.752}, "sites": [["Ta", "4e", 0, 0, 0.3375], ["Ru", "2a", 0, 0, 0]], "relaxed_in": "r²SCAN", "starting_structure": "a calculated one from the Alexandria database", "slab": {"atoms": 24, "thickness_A": 12.1, "surface_cell": {"a": 5.37, "b": 6.37, "gamma": 72.8}}}, "ground_state": {"method": "r²SCAN", "program": "dft", "energy_above_hull_meV_per_atom": 15, "magnetic_order": "ferromagnetic"}, "notes_on_the_results": {"notes": ["The slab loses the crystal's weak moments, of up to 0.23 μB, so its energy is counted from the crystal without them. A run can lose moments even where they would lower its energy, so a slab with moments may be lower.", "Another cut of this face gives 2.92 J/m².", "The remaining notes are on the crystal's structure and ground state.", "DFT often gives a metal weak moments that the real one lacks, so this one's may not be real."]}, "run_times": {"this_property": ["The learned potential PET-OMat, first guess at the structure, which DFT may not use (3 atoms): 9 s on 4 vCPUs (AMD EPYC).", "The learned potential PET-OMat, screening and relaxations of candidate slabs, 3 runs (at most 96 atoms): from 18 s (1 face) to 65 s (12 faces) on 16 vCPUs, summing to 1.8 min.", "r²SCAN relaxation in a fixed cell, 4 runs (spin-polarised, cell with vacuum): from 1.7 min to 2.9 min (both of those: 15 atoms, 72 k-points, 6 steps) on 4 vCPUs, summing to 9.4 min.", "r²SCAN single point, 6 runs: from 23 s (6 atoms, 2,016 k-points) to 85 s (15 atoms, 136 k-points, cell with vacuum) on 4 vCPUs (Intel Xeon), summing to 5.7 min.", "r²SCAN relaxation in a fixed cell, 4 runs (spin-polarised, cell with vacuum): from 31 s (12 atoms, 84 k-points, 5 steps) to 3.9 min (24 atoms, 42 k-points, 6 steps) on 16 vCPUs, summing to 6.8 min.", "r²SCAN single point, 4 runs: from 16 s (6 atoms, 2,178 k-points) to 52 s (24 atoms, 99 k-points, cell with vacuum) on 16 vCPUs, summing to 2.3 min.", "r²SCAN single point, 2 runs (3 atoms, 6,358 k-points): 65 s (spin-polarised) and 77 s on 4 vCPUs (Intel Xeon).", "Together these used 4.1 vCPU-hours.", "These runs were for 4 cuts of its faces together."]}}